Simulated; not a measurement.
{"formula": "La4AgC", "space_group": "C2/c", "property": "orbital make-up of the electronic states", "method": {"name": "r²SCAN, with Löwdin's projections of the states", "program": "our DFT code", "known_error": "In our tests on 61 crystals, our DFT code and VASP agreed within 0.05 eV on a centre and 1 point on a share nine times in ten, but another choice of orbitals often changes a share by 10 to 60% of itself, and typically moves a centre by 0.1 eV, or by 0.3 for an early metal's d and 0.7 for a metal's p."}, "notes": ["Our DFT code projects the states on free atoms' orbitals, made orthogonal by Löwdin's method, and our own script averages over energy, so counts and shares are approximate.", "A shell's centre is the mean energy of the middle 80% of its filled states, over all its element's atoms, and its marks are the means around their 10% and 90% points. Its count includes its share of the bonds, so a formally empty shell has one too.", "Energies are from the Fermi level, and states are counted down to −12 eV, or −17 for La 5d and C 2p. A shell may have gaps between its marks, so its centre is a mean and needn't be a level. Weight in a distant band can pull a mark far out, and the centre too.", "Densities of states are of both spins, and are converged to about 5%, except beside narrow peaks and in dips. Those at the Fermi level are averaged over about 0.1 eV, so beside a steep edge they take in its tail.", "The rest of the states lies in shells that aren't named, such as most elements' outer s, or in no orbital, as between the atoms. Most metals' empty p shells aren't projected on, so their neighbours' counts and shares take in part of that weight.", "The d shell of La is wide enough to take in part of the neighbours' states, so its weight in the filled states and at the Fermi level can be too high.", "The f shell of La is empty in the free atom, so its count is mixed in from other states, and its weight in the filled states and at the Fermi level depends much on the projection.", "The remaining notes are on the crystal's structure and ground state.", "r²SCAN can give a metal moments that are too large, or that the real one lacks, and can choose the wrong order."], "values": {"filled_shells": {"La 5d": {"electrons_per_atom": 2.2, "centre_eV": -1.42, "lower_mark_eV": null, "upper_mark_eV": -0.3}, "La 4f": {"electrons_per_atom": 0.2, "centre_eV": -1.27, "lower_mark_eV": -4.3, "upper_mark_eV": -0.2}, "Ag 4d": {"electrons_per_atom": 9.8, "centre_eV": -4.8, "lower_mark_eV": -4.9, "upper_mark_eV": -4.7}, "C 2p": {"electrons_per_atom": 3.0, "centre_eV": -2.06, "lower_mark_eV": -2.8, "upper_mark_eV": -1.1}}, "states_at_the_fermi_level_per_eV_per_atom": 0.78, "mean_states_per_eV_per_atom_in_ranges_from_the_fermi_level": {"−1.5 to 0 eV": 0.8, "−0.3 to 0 eV": 0.78, "0 to 0.3 eV": 0.87, "0 to 1.5 eV": 1.15}, "shares_at_the_fermi_level_percent": {"La 5d": 73, "La 4f": 8, "C 2p": 3, "Ag 4d": 1, "the rest": 15}, "states_at_the_fermi_level_per_eV_per_atom_of_its_element": {"La 5d": 0.86, "La 4f": 0.092, "Ag 4d": 0.045, "C 2p": 0.16}}, "structure": {"cell": {"a": 14.721, "b": 6.536, "c": 7.506, "beta": 106.97}, "sites": [["La", "8f", 0.0939, 0.0946, 0.947], ["La", "8f", 0.1843, 0.4341, 0.6577], ["Ag", "4e", 0, 0.3655, 0.25], ["C", "4c", 0.25, 0.25, 0]], "relaxed_in": "r²SCAN", "starting_structure": "a calculated one from the Alexandria database"}, "ground_state": {"method": "r²SCAN", "program": "our DFT code", "energy_above_hull_meV_per_atom": 71, "magnetic_order": "ferromagnetic", "kind_of_order_is_decided_in_this_method": false}, "notes_on_the_results": {"notes": ["Part of La 5d lies far down, among the s bands, which pull its lower mark down to −4.8 eV, so that isn't given as a value.", "Within 1.5 eV of the Fermi level the density of states, per eV and atom and averaged over about 0.1 eV, is highest (1.53) at +1.45 eV. Within 1.5 eV of the Fermi level it is lowest (0.45) at −1.30 eV."]}, "run_times": {"this_property": ["Our DFT code, r²SCAN single point with density of states (12 atoms, 180 k-points, 1,089-point k-mesh for the density of states, spin-polarised): 1.9 min on 16 vCPUs (AMD EPYC)."]}}